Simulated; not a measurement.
{"formula": "Mg3PdAg2", "space_group": "P4/mmm", "property": "plasma frequency and Fermi velocity", "method": {"name": "r²SCAN", "program": "The DFT code and BoltzTraP2 26.3.1", "known_error": "In our tests on 28 metals, its plasma frequencies missed the measured ones by 13% in the median and were mostly too high, most of all in the magnets Fe and FeSn, at 1.7 and 2.6 times the measured."}, "notes": ["BoltzTraP2 interpolated the bands from 462 irreducible k-points. The sums over the Fermi surface are at 300 K, without spin–orbit coupling. The plasma frequency is Drude's, unscreened. All electrons are taken to have one mean free path λ, which isn't calculated. Correlations that make electrons heavier are left out."], "values": {"plasma_frequency_eV": 7.61, "rms_fermi_velocity_1e5_m_per_s": 11.2, "resistivity_times_mean_free_path_1e-16_ohm_m2": 9.91, "lowest_plasma_frequency_eV": 7.21, "highest_plasma_frequency_eV": 7.79, "resistivity_times_mean_free_path_along_best_axis_1e-16_ohm_m2": 9.32, "resistivity_times_mean_free_path_along_worst_axis_1e-16_ohm_m2": 11.3}, "structure": {"cell": {"a": 3.225, "c": 9.96}, "sites": [["Mg", "1a", 0, 0, 0], ["Mg", "2g", 0, 0, 0.3472], ["Pd", "1d", 0.5, 0.5, 0.5], ["Ag", "2h", 0.5, 0.5, 0.1746]], "relaxed_in": "r²SCAN", "starting_structure": "a calculated one from the Alexandria database"}, "ground_state": {"method": "r²SCAN", "program": "dft", "energy_above_hull_meV_per_atom": 0, "magnetic_order": "none"}, "notes_on_the_results": {"notes": ["The plasma frequency is 7.79 eV in the ab plane and 7.21 along c, with a root mean square of 7.61. On their own k-mesh, these sums have 0.30 states per eV and atom at the Fermi level.", "The resistivity times λ is 9.32 × 10⁻¹⁶ Ω m² in the ab plane and 11.3 along c, with a harmonic mean of 9.91."]}, "run_times": {"this_property": ["r²SCAN single point with band energies, 4 runs (6 atoms, 432 k-points): from 11 s (bands at 84 k-points) to 30 s (bands at 320 k-points) on 4 vCPUs (AMD EPYC), summing to 83 s.", "r²SCAN single point with band energies (6 atoms, 432 k-points, bands at 462 k-points): 8 s on 16 vCPUs (AMD EPYC).", "BoltzTraP2, band interpolation and Boltzmann transport, 3 runs (6 atoms, 6 bands): from 16 s (84 irreducible k-points) to 18 s (198 irreducible k-points) on 4 vCPUs (AMD EPYC), summing to 51 s.", "Together these used 11 vCPU-minutes."]}}